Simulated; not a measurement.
{"reaction": "[V(H₂O)₆]³⁺ + C₅H₇O₂⁻ ⇌ [V(C₅H₇O₂)(H₂O)₄]²⁺ + 2 H₂O", "what": "Binding of C₅H₇O₂⁻, to give V(III) with 1 × acetylacetonate, at a net charge of +2", "ligand": {"name": "acetylacetonate", "as_a_neutral_molecule": "C₅H₈O₂", "SMILES_without_its_movable_protons,_and_with_its_donors_numbered": "CC(=[O:1])[CH-:3]C(C)=[O:2]"}, "about": "An equilibrium in water at 25 °C and infinite dilution, of the sort that decides what wet etches, cleans and polishes dissolve and keep in solution. A complex here has one central atom, and is given in its lowest form found, with whatever number of bound waters that has. Ions and ligands are crossed to fill series, so many of these species would really precipitate, polymerise or react further, or form too slowly to be seen, and none of that is considered.", "series": ["Binding of C₅H₇O₂⁻, to give M(III) with 1 × acetylacetonate, at a net charge of +2", "Binding of L, with a charge of −1, to give V(III) with 1 × L, at a net charge of +2", "Binding of C₅H₇O₂⁻, to give V(III) with n × acetylacetonate, at a net charge of +3 − n"], "method": {"solvent": "There are two models of the water, both inside a continuum. The fuller one gives each solute 12 explicit outer waters, beyond any that are bound to its centre. The other has no outer waters. The continuum has no hydrogen bonds, and hydrates small or highly charged ions too weakly, so without outer waters a reaction that neutralises charge is often too favourable by many powers of ten.", "structures": "The learned potential OrbMol-v2, with a cheap continuum and corrections from DFT, searched the number of bound waters, the donors, the protons' places, the shape and the conformation. The lowest forms were then relaxed in B3LYP-D4 by PySCF, in C-PCM water with SMD's radii, with def2-SVP on H to F, def2-TZVP on heavier atoms (less the main groups' f functions), and diffuse functions on N, chalcogens and halogens. They were ranked by their free energy in ωB97M-V, the main method, less 8 kJ/mol for each bound water, which is our estimate of its gain from outer waters. The lowest was given outer waters, as were any close second and any likely form with one or two more bound waters, which may last only among outer ones. The lowest of those was then taken, by that method and the potential's vibrations, or by DFT's own where those were in doubt. It's used in every method. The model with no outer waters uses the form from which that cluster was begun, which needn't be its own lowest. Except under its clusters, a species is described below as it is with no outer waters.", "outer_waters": "The learned potential searched about 250 arrangements of the outer waters on that form, and B3LYP-D4 relaxed the whole of the likeliest cluster in which the solute keeps its protons and ligands. Its vibrations are from one-sided differences of DFT's forces, less the potential's estimate of their anharmonic error. A solute X has the chemical potential of X(H₂O)₁₂, less that of (H₂O)₁₂ at a twelfth of the liquid's concentration. One minimum so stands for the liquid's many arrangements. Bound waters may come off as it relaxes, which leaves more than 12 outer ones, and those further ones are subtracted at water's own chemical potential. The solute's conformation isn't searched again among the waters, so it may keep an inner hydrogen bond that they would really open. A free ligand, or an ion with only water's ligands, usually has the mean of two or three independent searches. Any CCSD(T) value with outer waters is ωB97M-V's, plus what CCSD(T) changes in the reaction without them, in which each proton is for this counted as H₃O⁺ less H₂O. There is none if a species has another form among the waters.", "free_energies": "All methods share the terms for nuclear motion: a rigid rotor with B3LYP-D4's unscaled harmonic vibrations, from differences of its forces, with Grimme's free-rotor entropy for modes under about 100 cm⁻¹. Small imaginary wavenumbers, which waters' nearly free turns often give, count as real. The terms include the spin's multiplicity and the symmetry number, which for a complex and its clusters is that of its donors on the nearest ideal polyhedron, halved if it's chiral and its ligand isn't. A linear complex has the whole molecule's, if that is larger. Other forms, conformers and orbital degeneracy aren't counted. Solutes are at 1 mol/L, and water is the pure liquid.", "energies": "Final energies are single points by PySCF, in the def2-TZVPD basis with density fitting, in SMD's continuum of water at 25 °C, with SMD18's radii for Br and I and at least 2 Å for each metal. Elements past Kr have def2's scalar-relativistic core potentials, and there is no other relativity, no spin–orbit coupling and no counterpoise correction. The second continuum is C-PCM, with 1.2 times the van der Waals radii (1.32 Å for H, and at least 2.4 Å for metals) and no surface tensions. The values in a vacuum are on the same structures. There most ions with two or more negative charges don't bind their last electrons, which only the basis holds in. Open shells are unrestricted. Several fillings of the centre's open shell were tried where its levels lie close.", "water": "With outer waters, a water molecule's chemical potential is the step from (H₂O)₁₂ to (H₂O)₁₃, by the means of about 16 searches of each. Without them, it's that of one molecule in the continuum, at 55.34 mol/L.", "properties": "Charges, spins and Wiberg's bond orders are of ωB97M-V's orbitals in SMD, in intrinsic atomic orbitals that are built on the free atoms' Hartree–Fock orbitals. The frontier levels are that calculation's too, where the lowest empty one is often a diffuse state, and the dipole is about the centre of mass.", "tests": "Of 464 species that were searched again with twice the starts, 13 came out over 14 kJ/mol lower with outer waters, which is 2.5 powers of ten in a constant, and 13 as much higher. The largest fall was 25 kJ/mol. Of 925 searches of outer waters on ions that had several, 1 ended over 25 kJ/mol above their middle one, or the lower of two. Such a stray is left out, but wouldn't be noticed in a complex with a ligand, which nearly always has only one. In 189 reactions with no outer waters, ωB97M-V/def2-QZVPPD was 2.9 kJ/mol from the main method on average (4.2% of their free energies' mean size). In 189 reactions with no outer waters, ωB97M-V by Psi4 was 0.9 kJ/mol from the main method on average (1.3% of their free energies' mean size).", "runs": "The runs below include those on rival forms, whose warnings needn't apply to the forms that are used."}, "results": [{"model": "with 12 outer waters", "equation": "[V(H₂O)₆]³⁺ + C₅H₇O₂⁻ ⇌ [V(C₅H₇O₂)(H₂O)₄]²⁺ + 2 H₂O", "known_error": "Against 553 binding constants that were measured, or follow from measured constants, ωB97M-V's values with 12 outer waters were 2.5 powers of ten off on average (50% of their mean size), with a mean error of +1.8. The other methods' average misses were: PBE0-D3(BJ) 3.3, r²SCAN-D4 2.9, CCSD(T) 2.5 (on 131). Between like-charged cases that differ only in the ion or the ligand, the 2741 changes were off by 67% of their measured mean size, and 92% of the 1754 of a power of ten or more had the right sign. Within one oxidation state, the 2708 changes were off by 67% of their measured mean size, and 92% of the 1736 of a power of ten or more had the right sign. The check of ωB97M-V, whose marks were 2 powers of ten, 50% and 85%, was missed. For the 172 with a ligand that we class, like this one, as binding by two donors, the mean error was +2.3, with a standard deviation of 1.8. For the 51 with this case's charges, the mean error was +0.3, with a standard deviation of 2.1. For the 27 with this ligand, the mean error was +2.8, with a standard deviation of 1.5. Too few have this ion to give an error for those.", "scatter": "Independent searches of one solute's outer waters scatter by about 6 kJ/mol, which here is a standard deviation of about 1.3 in the value.", "log₁₀ K of binding": {"ωB97M-V": 12.6, "PBE0-D3(BJ)": 14.5, "r²SCAN-D4": 14.6}, "agreement": "The 3 methods agree in sign, and span 2.0, or 16% of ωB97M-V's value. They share the structures and the model of the water, whose errors aren't in that spread."}, {"model": "with no outer waters", "equation": "[V(H₂O)₆]³⁺ + C₅H₇O₂⁻ ⇌ [V(C₅H₇O₂)(H₂O)₄]²⁺ + 2 H₂O", "known_error": "Against 553 binding constants that were measured, or follow from measured constants, ωB97M-V's values with no outer waters were 9.3 powers of ten off on average (185% of their mean size), with a mean error of +9.3. The other methods' average misses were: PBE0-D3(BJ) 10.0, r²SCAN-D4 10.1, LC-ωPBE-D3(BJ) 10.4, CCSD(T) 9.1 (on 188). Between like-charged cases that differ only in the ion or the ligand, the 2741 changes were off by 121% of their measured mean size, and 93% of the 1754 of a power of ten or more had the right sign. Within one oxidation state, the 2708 changes were off by 120% of their measured mean size, and 93% of the 1736 of a power of ten or more had the right sign. The check of ωB97M-V, whose marks were 2 powers of ten, 50% and 85%, was missed. For the 172 with a ligand that we class, like this one, as binding by two donors, the mean error was +9.8, with a standard deviation of 4.6. For the 51 with this case's charges, the mean error was +10.5, with a standard deviation of 5.4. For the 27 with this ligand, the mean error was +10.1, with a standard deviation of 3.0. Too few have this ion to give an error for those.", "log₁₀ K of binding": {"ωB97M-V": 26.3, "PBE0-D3(BJ)": 27.2, "r²SCAN-D4": 28.1, "LC-ωPBE-D3(BJ)": 27.0}, "agreement": "The 4 methods agree in sign, and span 1.8, or 7% of ωB97M-V's value. They share the structures and the model of the water, whose errors aren't in that spread.", "in_another_continuum": {"ωB97M-V in C-PCM": 35.8}}], "free_energy's_parts_kJ_per_mol": {"ωB97M-V energy in a vacuum": -1454.3, "ωB97M-V SMD solvation": 1314.2, "B3LYP-D4 nuclear motion, with spin and symmetry": -9.8, "total with no outer waters": -149.9, "ωB97M-V change to the model with outer waters": 77.9, "total with 12 outer waters": -72.0}, "species": [{"species": "[V(H₂O)₆]³⁺", "spin": "triplet", "spins_tried": ["triplet"], "ωB97M-V_⟨S²⟩": 2.004, "coordination_number": 6, "shape": "octahedral", "bonds_to_the_centre": [{"donor": "H₂O", "B3LYP-D4_lengths_Å": [2.014, 2.016, 2.017, 2.018, 2.018, 2.019], "ωB97M-V_bond_orders": [0.4, 0.39, 0.39, 0.39, 0.39, 0.39]}], "ωB97M-V_charges_e": {"V": 1.59, "H₂O, on average": 0.24}, "ωB97M-V_spin_on_the_centre": 1.97, "most_positive_proton": {"on": "O", "ωB97M-V_charge_e": 0.457, "B3LYP-D4_bond_length_Å": 0.973}, "ωB97M-V_levels_eV": {"highest filled": -11.356, "lowest empty": -1.469}, "ωB97M-V_dipole_D": 0.09, "ωB97M-V_SMD_solvation_energy_kJ_per_mol": -1958.1, "B3LYP-D4_zero_point_energy_kJ_per_mol": 390.8, "B3LYP-D4_symmetric_stretch_of_the_bonds_to_the_centre_cm⁻¹": 462, "symmetry_number": 24, "searched": {"relaxations by the learned potential": 396, "constitutions ranked by DFT": 11, "forms that DFT began to relax": 12}, "other_forms": [{"form": "[V(H₂O)₇]³⁺", "spin": "triplet", "shape": "capped octahedral", "donors": {"H₂O": 7}, "free_energy_above_it_with_no_outer_waters_kJ_per_mol": {"ωB97M-V": 31.0, "PBE0-D3(BJ)": 37.1, "r²SCAN-D4": 25.1, "LC-ωPBE-D3(BJ)": 40.8}}], "its_clusters_with_outer_waters": [{"hydrogen_bonds_given_to_the_outer_waters": 12, "hydrogen_bonds_taken_from_them": 0, "ωB97M-V_charge_on_them_e": 1.01, "B3LYP-D4_bonds_to_the_centre_Å": {"H₂O": [1.997, 2.002, 2.017, 2.025, 2.027, 2.049]}, "ωB97M-V_chemical_potential_less_that_with_no_outer_waters_kJ_per_mol": -100.6}, {"hydrogen_bonds_given_to_the_outer_waters": 12, "hydrogen_bonds_taken_from_them": 0, "ωB97M-V_charge_on_them_e": 1.0, "B3LYP-D4_bonds_to_the_centre_Å": {"H₂O": [1.995, 2.015, 2.022, 2.028, 2.03, 2.049]}, "ωB97M-V_chemical_potential_less_that_with_no_outer_waters_kJ_per_mol": -93.8}, {"hydrogen_bonds_given_to_the_outer_waters": 12, "hydrogen_bonds_taken_from_them": 0, "ωB97M-V_charge_on_them_e": 1.02, "B3LYP-D4_bonds_to_the_centre_Å": {"H₂O": [1.991, 2.0, 2.016, 2.017, 2.039, 2.046]}, "ωB97M-V_chemical_potential_less_that_with_no_outer_waters_kJ_per_mol": -111.9}]}, {"species": "C₅H₇O₂⁻", "spin": "singlet", "ωB97M-V_most_negative_donor's_charge_e": -0.73, "ωB97M-V_levels_eV": {"highest filled": -7.917, "lowest empty": 1.159}, "ωB97M-V_dipole_D": 3.38, "ωB97M-V_SMD_solvation_energy_kJ_per_mol": -252.1, "B3LYP-D4_zero_point_energy_kJ_per_mol": 285.4, "symmetry_number": 1, "searched": {"relaxations by the learned potential": 176, "constitutions ranked by DFT": 1, "forms that DFT began to relax": 3}, "its_clusters_with_outer_waters": [{"hydrogen_bonds_given_to_the_outer_waters": 0, "hydrogen_bonds_taken_from_them": 6, "ωB97M-V_charge_on_them_e": -0.41, "ωB97M-V_chemical_potential_less_that_with_no_outer_waters_kJ_per_mol": -14.3}, {"hydrogen_bonds_given_to_the_outer_waters": 0, "hydrogen_bonds_taken_from_them": 5, "ωB97M-V_charge_on_them_e": -0.37, "ωB97M-V_chemical_potential_less_that_with_no_outer_waters_kJ_per_mol": -11.1}, {"hydrogen_bonds_given_to_the_outer_waters": 0, "hydrogen_bonds_taken_from_them": 5, "ωB97M-V_charge_on_them_e": -0.37, "ωB97M-V_chemical_potential_less_that_with_no_outer_waters_kJ_per_mol": -7.1}]}, {"species": "[V(C₅H₇O₂)(H₂O)₄]²⁺", "spin": "triplet", "spins_tried": ["triplet"], "ωB97M-V_⟨S²⟩": 2.008, "coordination_number": 6, "shape": "octahedral", "opposite_each_other": ["H₂O and H₂O", "H₂O and carbonyl O of C₅H₇O₂", "H₂O and carbonyl O of C₅H₇O₂"], "bonds_to_the_centre": [{"donor": "carbonyl O of C₅H₇O₂", "B3LYP-D4_lengths_Å": [1.926, 1.926], "ωB97M-V_bond_orders": [0.55, 0.55]}, {"donor": "H₂O", "B3LYP-D4_lengths_Å": [2.059, 2.068, 2.07, 2.076], "ωB97M-V_bond_orders": [0.34, 0.32, 0.32, 0.33]}], "ωB97M-V_charges_e": {"V": 1.51, "C₅H₇O₂": -0.3, "H₂O, on average": 0.2}, "ωB97M-V_spin_on_the_centre": 1.98, "most_positive_proton": {"on": "O", "ωB97M-V_charge_e": 0.45, "B3LYP-D4_bond_length_Å": 0.972}, "ωB97M-V_levels_eV": {"highest filled": -9.481, "lowest empty": -0.734}, "ωB97M-V_dipole_D": 6.62, "ωB97M-V_SMD_solvation_energy_kJ_per_mol": -834.4, "B3LYP-D4_zero_point_energy_kJ_per_mol": 555.3, "symmetry_number": 2, "searched": {"relaxations by the learned potential": 220, "constitutions ranked by DFT": 25, "forms that DFT began to relax": 8}, "other_forms": [{"form": "[V(C₅H₇O₂)(H₂O)₅]²⁺", "spin": "triplet", "shape": "capped octahedral", "donors": {"carbonyl O of C₅H₇O₂": 2, "H₂O": 5}, "free_energy_above_it_with_no_outer_waters_kJ_per_mol": {"ωB97M-V": 31.6, "PBE0-D3(BJ)": 39.3, "r²SCAN-D4": 29.7, "LC-ωPBE-D3(BJ)": 40.5}}], "B3LYP-D4_harmonic_wavenumbers_cm⁻¹": "35 58 84 87 101 104 111 117 146 156 161 167 168 174 180 190 229 267 282 293 311 322 349 390 413 416 429 443 460 484 559 598 621 635 658 671 681 693 829 965 965 1027 1027 1036 1047 1204 1312 1324 1356 1358 1416 1417 1430 1435 1559 1560 1577 1580 1583 1586 3037 3037 3112 3112 3167 3167 3234 3726 3726 3731 3734 3799 3801 3811 3811", "B3LYP-D4_atoms_Å": "V 0.000 0.000 0.000; C 3.954 1.500 0.016; C 2.569 1.267 -0.498; O 1.731 0.768 0.349; C 2.210 1.609 -1.811; C 0.898 1.533 -2.302; C 0.545 2.054 -3.659; O -0.082 1.052 -1.611; H 4.608 1.941 -0.745; H 4.377 0.541 0.358; H 3.906 2.163 0.895; H 2.972 2.051 -2.451; H 0.089 1.242 -4.249; H 1.419 2.451 -4.188; H -0.216 2.844 -3.554; O 0.837 -1.589 -1.007; O 0.111 -1.123 1.736; O -1.869 -0.802 -0.372; O -0.977 1.437 1.136; H 0.975 -1.425 2.064; H -0.419 2.008 1.692; H 0.701 -1.638 -1.969; H -2.637 -0.530 0.157; H 1.777 -1.781 -0.850; H -1.594 2.029 0.672; H -2.180 -0.931 -1.284; H -0.419 -0.875 2.512", "its_clusters_with_outer_waters": [{"hydrogen_bonds_given_to_the_outer_waters": 8, "hydrogen_bonds_taken_from_them": 2, "ωB97M-V_charge_on_them_e": 0.6, "B3LYP-D4_bonds_to_the_centre_Å": {"carbonyl O of C₅H₇O₂": [1.951, 1.971], "H₂O": [2.026, 2.049, 2.062, 2.062]}, "ωB97M-V_chemical_potential_less_that_with_no_outer_waters_kJ_per_mol": -53.1}], "the_first_cluster's_B3LYP-D4_atoms_Å": "V 0.000 0.000 0.000; C 3.942 1.528 -0.472; C 2.544 1.165 -0.864; O 1.749 0.859 0.099; C 2.139 1.203 -2.210; C 0.816 1.023 -2.635; C 0.435 1.235 -4.068; O -0.148 0.714 -1.831; H 4.567 1.770 -1.340; H 4.390 0.690 0.087; H 3.909 2.392 0.212; H 2.879 1.485 -2.957; H -0.107 0.349 -4.436; H 1.309 1.430 -4.701; H -0.260 2.089 -4.134; O 0.875 -1.694 -0.784; O 0.220 -0.719 1.906; O -1.814 -0.897 -0.098; O -0.869 1.690 0.801; H 0.540 -1.652 1.965; H -0.369 2.515 0.548; H 0.307 -2.191 -1.443; H -2.548 -0.616 0.529; H 1.132 -2.357 -0.102; H -1.814 1.863 0.543; H -2.243 -1.086 -0.988; H -0.572 -0.630 2.519; O 0.947 -3.287 1.437; H 1.459 -3.995 1.855; H 0.072 -3.666 1.180; O -1.556 -3.676 0.369; H -1.637 -2.697 0.335; H -1.354 -3.902 -0.558; O -2.921 -1.383 -2.439; H -2.993 -0.442 -2.711; H -3.851 -1.708 -2.306; O -0.750 -3.050 -2.401; H -1.534 -2.478 -2.579; H -0.427 -3.345 -3.265; O -3.427 2.127 -0.006; H -3.307 1.944 -0.972; H -3.777 3.028 0.060; O -2.742 1.362 -2.534; H -1.787 1.214 -2.336; H -2.764 1.966 -3.291; O -1.911 -0.506 3.447; H -1.878 0.260 4.041; H -2.650 -0.322 2.819; O -5.461 -2.186 -1.979; H -5.553 -2.185 -0.994; H -5.654 -3.096 -2.250; O -5.524 -2.106 0.767; H -5.036 -2.940 1.011; H -6.394 -2.173 1.190; O 0.535 3.839 0.021; H 0.900 3.640 -0.856; H 0.005 4.641 -0.110; O -4.082 -4.341 1.242; H -3.161 -4.154 0.934; H -3.992 -4.588 2.175; O -3.772 -0.144 1.477; H -4.508 -0.766 1.250; H -3.925 0.706 1.009"}], "run_times": ["a search by a learned potential (OrbMol-v2, with a cheap continuum), with single points by B3LYP-D4 in C-PCM water in PySCF, 3 runs (3 to 22 atoms): 18 to 143 s each on 8 vCPUs (AMD EPYC).", "relaxation of the likeliest forms by B3LYP-D4 in C-PCM water, in PySCF, 2 runs (22 atoms): 965 to 1,194 s each on 8 vCPUs (AMD EPYC, Intel Xeon).", "a search by a learned potential (OrbMol-v2, with a cheap continuum), with single points and forces by B3LYP-D4 in C-PCM water in PySCF, 2 runs (22 atoms): 249 to 253 s each on 8 vCPUs (AMD EPYC).", "relaxation of the likeliest forms by B3LYP-D4 in C-PCM water, in PySCF, 2 runs (3 to 14 atoms): 17 to 129 s each on 4 vCPUs (AMD EPYC).", "vibrations by B3LYP-D4 in C-PCM water, in PySCF, 2 runs (3 to 14 atoms): 5 to 218 s each on 4 vCPUs (AMD EPYC).", "def2-TZVPD single points in PySCF, in four functionals in SMD water, and in ωB97M-V also in C-PCM and a vacuum, 10 runs (3 to 27 atoms): 11 to 2,086 s each on 4 vCPUs (AMD EPYC, Intel Xeon).", "vibrations by B3LYP-D4 in C-PCM water, in PySCF, 3 runs (19 to 27 atoms): 336 to 1,382 s each on 16 vCPUs (AMD EPYC, Intel Xeon).", "a search of outer waters by a learned potential (OrbMol-v2, with a cheap continuum), 7 runs (50 to 63 atoms): 601 to 1,177 s each on 32 vCPUs (AMD EPYC, Intel Xeon).", "relaxation with outer waters by B3LYP-D4 in C-PCM water, in PySCF, 6 runs (50 to 55 atoms): 524 to 1,602 s each on 16 vCPUs (AMD EPYC, Intel Xeon).", "vibrations with outer waters by B3LYP-D4 in C-PCM water, in PySCF, 20 runs (50 to 63 atoms): 952 to 2,764 s each on 32 vCPUs (AMD EPYC, Intel Xeon).", "def2-TZVPD single points in PySCF, in three functionals in SMD water, 6 runs (50 to 55 atoms): 1,127 to 1,705 s each on 16 vCPUs (AMD EPYC, Intel Xeon).", "a search by a learned potential (OrbMol-v2, with a cheap continuum), with single points and forces by B3LYP-D4 in C-PCM water in PySCF (33 atoms): 1,324 s on 16 vCPUs (Intel Xeon).", "relaxation of the likeliest forms by B3LYP-D4 in C-PCM water, in PySCF (30 atoms): 1,954 s on 16 vCPUs (AMD EPYC).", "def2-TZVPD single points in PySCF, in four functionals in SMD water, and in ωB97M-V also in C-PCM and a vacuum (30 atoms): 1,275 s on 8 vCPUs (AMD EPYC).", "vibrations by B3LYP-D4 in C-PCM water, in PySCF (30 atoms): 769 s on 32 vCPUs (AMD EPYC).", "relaxation with outer waters by B3LYP-D4 in C-PCM water, in PySCF (63 atoms): 2,001 s on 32 vCPUs (AMD EPYC).", "def2-TZVPD single points in PySCF, in three functionals in SMD water (63 atoms): 1,779 s on 32 vCPUs (Intel Xeon)."]}